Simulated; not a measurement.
{"formula": "CrNbO4", "space_group": "I4_1md", "property": "phonon spectrum", "method": {"name": "harmonic phonons by finite displacements in r²SCAN+U", "program": "The DFT code for the forces and phonopy 4.13 for the interpolation, with our own scripts for the force constants and sums", "known_error": "In our tests of r²SCAN on magnetic insulators, mostly with a U, the highest optical frequency at Γ, without any longitudinal shift, was typically 1% from the measured one and at worst 35% (17 crystals), and the entropy, which lacks the spins' part, up to 22% too low (4)."}, "notes": ["The force constants are from frozen waves at 6 distinct wavevectors, on a superlattice that is at least 11 Å across.", "Its magnetic state has less symmetry than its space group, as has any distortion that comes with it, which can split modes, and where it makes two kinds of one named point, the softer is listed.", "The LO–TO splitting is from Born charges and ε∞ found by perturbation theory with PBEsol+U, on the crystal as relaxed in PBEsol+U, with a U of 2.8 eV on Cr, so the longitudinal modes and the highest frequency are less sure than the rest.", "The sums over the modes are given whether or not the crystal survives to each temperature, and leave out anharmonicity, thermal expansion and the spins' part.", "An instability between the calculated wavevectors could be missed, as could a weak one to a uniform strain.", "The Debye temperature is that of a Debye spectrum with the same mean frequency, and can lie far from the usual one, which rests on the sound waves.", "The dispersion's lines are in the reciprocal axes of the conventional cell, and run from Γ up to the wave that doubles the primitive cell. A point with * is interpolated, which is least sure for the lowest branches, and can make a real mode imaginary. At ζ = 0 the longitudinal modes have their shift for that direction. The moments make some equivalent directions unlike. Each line is only one of those, and its indices don't say which.", "Wavevectors q are in the reciprocal axes of the conventional cell.", "The remaining notes are on the crystal's structure and ground state.", "In our tests on oxides, the gap in r²SCAN with a U missed measured ones by 0.5 eV on average, and was about as often too wide as too narrow.", "r²SCAN+U can choose the wrong magnetic order, or give one to a crystal that really has none."], "caution": "The crystal's structure or ground state is in some doubt; see the notes after the results.", "values": {"has_imaginary_modes": false, "highest_frequency_cm-1": 830, "optical_frequencies_at_gamma_cm-1": [101, 101, 137, 181, 192, 192, 255, 256, 287, 296, 330, 331, 337, 347, 347, 366, 406, 417, 429, 430, 442, 448, 480, 480, 516, 516, 567, 617, 620, 626, 653, 771, 828], "frequencies_at_zone_boundary_cm-1": {"q = (1/2, 0, 1/2)": [53, 118, 152, 163, 183, 200, 221, 239, 250, 252, 278, 281, 291, 317, 319, 333, 342, 361, 374, 383, 404, 426, 432, 435, 487, 490, 509, 511, 546, 580, 624, 633, 683, 711, 800, 804], "q = (0, 0, 1)": [67, 67, 141, 142, 169, 169, 227, 227, 268, 268, 294, 294, 308, 310, 319, 319, 363, 365, 369, 369, 417, 422, 424, 426, 467, 467, 511, 512, 537, 538, 629, 631, 701, 703, 806, 806], "q = (1/2, 1/2, 0)": [104, 105, 150, 150, 182, 182, 190, 191, 250, 251, 274, 274, 306, 307, 330, 331, 381, 381, 393, 394, 407, 410, 451, 452, 456, 457, 523, 524, 584, 586, 598, 600, 709, 711, 810, 811]}, "dispersion_cm-1": {"(ζ, 0, 0)": {"ζ = 0": [0, 0, 0, 101, 137, 138, 181, 192, 248, 256, 283, 287, 296, 331, 331, 337, 347, 366, 388, 406, 417, 430, 442, 448, 451, 480, 495, 516, 567, 568, 617, 626, 653, 762, 771, 828], "ζ = 1/2*": [75, 86, 129, 139, 163, 192, 193, 209, 221, 268, 269, 298, 302, 303, 327, 341, 346, 380, 397, 399, 406, 423, 430, 436, 464, 472, 500, 511, 549, 583, 625, 629, 665, 738, 795, 825], "ζ = 1": [67, 67, 141, 142, 169, 169, 227, 227, 268, 268, 294, 294, 308, 310, 319, 319, 363, 365, 369, 369, 417, 422, 424, 426, 467, 467, 511, 512, 537, 538, 629, 631, 701, 703, 806, 806]}, "(ζ, ζ, 0)": {"ζ = 0": [0, 0, 0, 101, 137, 138, 181, 192, 248, 255, 283, 287, 296, 330, 332, 337, 347, 366, 389, 406, 417, 429, 442, 448, 451, 480, 495, 516, 566, 568, 618, 626, 653, 762, 771, 828], "ζ = 1/4*": [73, 107, 118, 136, 146, 164, 167, 201, 220, 252, 291, 294, 299, 308, 328, 338, 362, 384, 386, 399, 409, 418, 442, 448, 455, 470, 505, 528, 570, 580, 609, 618, 671, 750, 779, 830], "ζ = 1/2": [104, 105, 150, 150, 182, 182, 190, 191, 250, 251, 274, 274, 306, 307, 330, 331, 381, 381, 393, 394, 407, 410, 451, 452, 456, 457, 523, 524, 584, 586, 598, 600, 709, 711, 810, 811]}, "(0, 0, ζ)": {"ζ = 0": [0, 0, 0, 101, 101, 137, 181, 192, 192, 255, 256, 287, 296, 330, 331, 347, 347, 366, 390, 417, 429, 430, 441, 445, 480, 480, 516, 516, 567, 591, 617, 620, 653, 674, 797, 828], "ζ = 1/2*": [28, 28, 150, 150, 200, 222, 222, 223, 244, 265, 266, 291, 302, 309, 309, 310, 320, 377, 377, 393, 423, 424, 440, 440, 441, 500, 512, 513, 529, 574, 629, 632, 678, 689, 803, 811], "ζ = 1": [67, 67, 141, 142, 169, 169, 227, 227, 268, 268, 294, 294, 308, 310, 319, 319, 363, 365, 369, 369, 417, 422, 424, 426, 467, 467, 511, 512, 537, 538, 629, 631, 701, 703, 806, 806]}}, "density_of_states": {"bin_width_cm-1": 50, "percent_of_modes": [0, 3, 6, 8, 8, 10, 10, 10, 11, 6, 7, 5, 5, 3, 3, 2, 4]}, "mean_frequency_cm-1": 393, "mean_frequency_by_element_cm-1": {"Cr": 304, "Nb": 230, "O": 456}, "debye_temperature_of_the_mean_frequency_K": 754, "widest_gap_cm-1": 12, "branch_groups": [{"branches": 32, "range_cm-1": [0, 639], "kinetic_energy_percent": {"O": 63, "Cr": 18, "Nb": 18}}, {"branches": 2, "range_cm-1": [651, 763], "kinetic_energy_percent": {"O": 92}}, {"branches": 2, "range_cm-1": [771, 830], "kinetic_energy_percent": {"O": 95}}], "zero_point_energy_meV_per_atom": 73.1, "vibrational_free_energy_meV_per_atom": {"50 K": 73, "100 K": 72, "200 K": 65, "298 K": 52, "600 K": -24, "1000 K": -179}, "vibrational_entropy_J_per_K_mol_atoms": {"50 K": 0.7, "100 K": 3.1, "200 K": 9.8, "298 K": 16.3, "600 K": 31.0, "1000 K": 43.0}, "isochoric_heat_capacity_J_per_K_mol_atoms": {"50 K": 1.6, "100 K": 6.0, "200 K": 13.9, "298 K": 18.3, "600 K": 22.9, "1000 K": 24.2}, "isochoric_specific_heat_at_298_K_J_per_g_K": 0.526, "mean_on_site_force_constant_N_per_m": {"Cr": 330, "Nb": 412, "O": 226}, "rms_displacement_along_one_axis_at_298_K_Å": {"Cr": 0.058, "Nb": 0.068, "O": 0.072}, "rms_displacement_along_one_axis_at_0_K_Å": {"Cr": 0.036, "Nb": 0.034, "O": 0.053}, "rms_displacement_by_axis_at_298_K_Å": {"Cr": {"c": 0.053, "perpendicular to c": 0.06}, "Nb": {"c": 0.056, "perpendicular to c": 0.073}, "O": {"c": 0.067, "perpendicular to c": 0.074}}}, "structure": {"cell": {"a": 6.589, "c": 6.025}, "sites": [["Cr", "4a", 0, 0, 0], ["Nb", "4a", 0, 0, 0.4891], ["O", "8b", 0, 0.1953, 0.753], ["O", "8b", 0, 0.1987, 0.2573]], "relaxed_in": "r²SCAN+U (U = 1 eV on Cr)", "starting_structure": "a calculated one from the Materials Project"}, "ground_state": {"method": "r²SCAN+U", "program": "dft", "energy_above_hull_meV_per_atom": 8, "magnetic_order": "antiferromagnetic"}, "notes_on_the_results": {"notes": ["The optical frequencies at Γ are without the shift of the longitudinal modes, which takes none above the highest.", "The zone's boundary is listed only where a wave doubles the cell. The softest mode there has 87% of its kinetic energy on Nb, and moves the atoms mostly perpendicular to c. Nb moves furthest.", "The forces are those of its calculated antiferromagnetic order at 0 K.", "The remaining notes are on the crystal's structure and ground state.", "The crystal lies 8 meV per atom above another structure of this formula, one from Alexandria in space group C2/m."]}, "run_times": {"this_property": ["r²SCAN+U single point, 183 runs (spin-polarised): from 14 s (24 atoms, 108 k-points) to 1.8 min (48 atoms, 54 k-points) on 16 vCPUs, summing to 2.2 h.", "PBEsol+U single point (24 atoms, 32 k-points, spin-polarised): 17 s on 4 vCPUs (AMD EPYC).", "PBEsol+U single point (24 atoms, 192 k-points, spin-polarised): 24 s on 16 vCPUs (AMD EPYC).", "PBEsol+U relaxation (24 atoms, 32 k-points, spin-polarised, 6 steps): 15 s on 16 vCPUs (AMD EPYC).", "PBEsol+U single point with band energies, 3 runs (24 atoms, 192 k-points, spin-polarised): from 22 s (bands at 17 k-points) to 41 s (bands at 89 k-points) on 16 vCPUs, summing to 87 s.", "PBEsol+U DFPT permittivity and Born charges with their ground state (24 atoms, 63 k-points, further k-points of its own for the field's response, spin-polarised): 41 s on 16 vCPUs (AMD EPYC).", "phonopy, phonon spectrum and thermal properties from given force constants (12 atoms): 9 s on 4 vCPUs (AMD EPYC).", "phonopy, phonon density of states from given force constants (12 atoms): 4 s on 4 vCPUs (AMD EPYC).", "phonopy, phonon dispersion from given force constants (12 atoms): 1 s on 4 vCPUs (AMD EPYC).", "Together these used 35 vCPU-hours."]}}